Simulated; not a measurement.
{"formula": "Cu2NiO4", "space_group": "I4_1/a", "property": "electronic permittivity and Born charges", "method": {"name": "HSE06 perturbation theory, with the ions held, on the structure from r²SCAN+U (U = 2.4 eV on Ni), in its magnetic order", "program": "dft", "known_error": "In our tests of HSE06 on 15 magnetic insulators, beside four in which it gave no value or didn't finish, the electronic permittivity was typically 6% from the measured one, and no crystal's mean error was much over 10%, except in two compounds of Eu, whose values were 20 and 51% too high."}, "notes": ["The indices and the reflectance, at normal incidence, hold well below the gap and above the vibrations, and the polarisability is by Clausius and Mossotti's relation. A single permittivity is a mean over directions, and the single index and the reflectance follow from the mean electronic permittivity. The principal indices are listed lowest first, and the birefringence is their spread.", "Tensors have x along a and y in the plane of a and b, and a Born tensor is that of the atom at its site's listed position, with a row for each direction of the field.", "The structure's stability wasn't tested in HSE06.", "The remaining notes are on the crystal's structure and ground state.", "r²SCAN binds monovalent Cu in oxides too weakly against divalent Cu and the metal, by about 0.1 eV for each Cu atom in our test against measurement. So it makes Cu₂O unstable against CuO and Cu, though the real one is stable.", "In our tests on oxides of divalent Mn or Ni, the gap in r²SCAN with a U was mostly too narrow, by up to 1.8 eV.", "r²SCAN+U can choose the wrong magnetic order, or give one to a crystal that really has none."], "caution": "Some of these results are doubtful; see the notes after them.", "structure": {"origin_choice": 2, "cell": {"a": 5.286, "c": 9.634}, "sites": [["Cu", "8c", 0, 0, 0], ["Ni", "4b", 0, 0.25, 0.625], ["O", "16f", 0.1758, 0.0471, 0.8383]], "relaxed_in": "r²SCAN+U (U = 2.4 eV on Ni)", "starting_structure": "a calculated one from the Materials Project"}, "values": {"electronic_permittivity": 8.71, "refractive_index": 2.95, "principal_refractive_indices": [2.766, 2.766, 3.291], "birefringence": 0.525, "reflectance_below_the_gap": 0.244, "electronic_polarisability_Å3_per_formula_unit": 11.6, "electronic_permittivity_tensor": [[7.65, 0, 0], [0, 7.65, 0], [0, 0, 10.8]], "born_charges_e": [{"site": "Cu", "mean": 1.93, "tensor": [[2.4, 0.28, -0.08], [0.36, 0.8, 0.46], [0.49, -0.01, 2.61]]}, {"site": "Ni", "mean": 2.49, "tensor": [[2.84, -0.01, 0], [0.01, 2.84, 0], [0, 0, 1.79]]}, {"site": "O", "mean": -1.59, "tensor": [[-1.38, 0.21, 0.71], [0.17, -1.64, -0.7], [0.61, -0.67, -1.75]]}]}, "ground_state": {"method": "r²SCAN+U", "program": "dft", "energy_above_hull_meV_per_atom": 76, "magnetic_order": "antiferromagnetic"}, "notes_on_the_results": {"notes": ["Where the gap without exact exchange is narrow or closed, as it is here, HSE06's electronic permittivity can be far off."]}, "run_times": {"this_property": ["HSE06 single point (14 atoms, 4×4×4 k-mesh, spin-polarised): 37 s on 16 vCPUs (AMD EPYC).", "HSE06 DFPT permittivity and Born charges with their ground state (14 atoms, 4×4×4 k-mesh, further k-points of its own for the field's response, spin-polarised): 3.0 min on 32 vCPUs (AMD EPYC).", "Together these used 1.8 vCPU-hours."]}}